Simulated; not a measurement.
{"formula": "Sr2Pt4BiSb3", "space_group": "P-4m2", "property": "Bader charges", "method": {"name": "r²SCAN, with Bader's analysis of the density", "program": "our DFT code", "known_error": "In our tests on over 100 crystals, our DFT code's and VASP's mean charges of an element differed by 0.01 e in the median, and by about 0.3 e at most, in perchlorates, where our DFT code's match a calculation with all the electrons."}, "notes": ["Sites are numbered by element in the order of the structure's list, and are given only where an element's atoms differ by 0.05 e or more.", "A Bader charge is not an oxidation state: in a salt it's usually smaller, and in an alloy it also counts how the atoms share the space.", "Our own script averages the atoms' charges, and gives any maximum of the density on a bond between two like atoms of a non-metal or metalloid to those atoms.", "Electrons between the atoms, as in an electride, count as an atom's unless the density has a maximum there.", "The values leave out spin–orbit coupling."], "structure": {"cell": {"a": 4.733, "c": 10.673}, "sites": [["Sr", "2g", 0, 0.5, 0.2364], ["Pt", "1a", 0, 0, 0], ["Pt", "1b", 0.5, 0.5, 0], ["Pt", "2g", 0, 0.5, 0.6331], ["Bi", "1c", 0.5, 0.5, 0.5], ["Sb", "1d", 0, 0, 0.5], ["Sb", "2g", 0, 0.5, 0.8775]], "relaxed_in": "r²SCAN", "starting_structure": "a calculated one from the Alexandria database"}, "values": {"mean_charges_e": {"Sr": 1.46, "Pt": -1.04, "Bi": 0.4, "Sb": 0.29}, "charges_of_unlike_sites_e": {"Pt1": -0.93, "Pt2": -0.94, "Pt3": -1.15, "Sb1": 0.18, "Sb2": 0.34}, "mean_basin_volumes_Å3": {"Sr": 19.4, "Pt": 26.2, "Bi": 24.7, "Sb": 23.6}}, "ground_state": {"method": "r²SCAN", "program": "our DFT code", "energy_above_hull_meV_per_atom": 12, "magnetic_order": "none"}, "run_times": {"this_property": ["Our DFT code, r²SCAN single point with Bader charges (10 atoms, 384 k-points): 54 s on 4 vCPUs (AMD EPYC)."]}}